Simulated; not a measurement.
{"subject": "Segregation of V to the coincidence interface of Mo(110) with β-Si3N4(0001)", "series": ["Guests at the coincidence interface of Mo(110) with β-Si3N4(0001), in which the guest changes", "V at the interfaces of Mo (bcc), in which the other material or the faces that meet changes"], "method": "Plane-wave PAW r²SCAN, at a cutoff of 510 eV, with no spin–orbit coupling, zero-point energy or entropy. The periodic cell has 202 sites and one guest for every 1.05 nm² of the interface, 7.7 Å from its images. Its size is fixed, and its second interface, whose atoms are held, is 13.0 Å away across the Mo. The learned potential PET-MAD proposed forms at the interface from 45 starts. r²SCAN relaxed 8 of those forms, mostly the likeliest to be lowest. The perfect crystal, in a cell of 128 sites, was searched likewise. The starts had the guest both on sites and in holes, and an atom that it replaces goes to the perfect crystal. A guest beside a vacancy wasn't tried, and a large one may lie lower there. Nor was it tried on the sites of the Si3N4 or inside that, where it may lie lower. Relaxations ran to 0.015 eV/Å, looser than the program's default, on 3 k-points with a Gaussian smearing of 0.25 eV. Each energy is a single point on 24 k-points, at a smearing of 0.15 eV, with a search for lower electronic states, extrapolated to no smearing. In those the program solves a few k-points and interpolates to the rest, which isn't its default, and the search's trials take a coarser mesh. The other cells' meshes are about as dense. The other methods are such single points on r²SCAN's lowest structures, scaled to their own volume of Mo: PBEsol (480 eV, lengths × 0.9932) and RPBE (480 eV, lengths × 1.008). Neighbours are an element's atoms up to 1.25 times as far as its nearest. A segregation energy is a form's energy less that of the guest's lowest form in the perfect crystal, so a negative one means that the interface binds it. Whether the guest would dissolve or precipitate isn't tested.", "known_errors": "In our tests on 6 cases at interfaces, twice the area moved the lowest segregation energy by 0.04 eV on average (8% of the mean size, and at most 0.11 eV), and the change in the work of separation by 0.07 eV on average (8% of the mean size, and at most 0.18 eV). Harder searches on other potentials found a form over 0.05 eV lower, in the bulk or at the interface, in none of 20 random cases, and on the faces in 4 of 20. None of those tests had a compound wire or SiO2. ", "lab_check": "Too few measurements could be compared to pass or fail our segregation energies at interfaces. Against the only one, a loosely measured enthalpy at Al's interface with Al₂O₃, r²SCAN bound the guest too weakly, by 57% of the measured size.", "clean_interface": {"method": "r²SCAN", "surface_cells_of_wire_and_partner": [15, 2], "angle_between_their_shortest_lattice_vectors_deg": 19.5, "wire_strain_percent": 0, "partner_principal_strains_percent": [3.6, 1.5], "wire_thickness_A": 13.0, "partner_thickness_A": 12.1, "wire_atoms_in_a_full_layer": 15, "wire_atoms_added_at_the_interface": 0, "wires_outer_layers": [{"atoms": 15, "spacing_from_the_partners_first_layer_A": 1.93}], "pairs_across_the_interface": {"Mo-N": {"shortest_A": 2.11, "within_2.7_A": {"pairs_per_nm2": 15.2, "mean_A": 2.3}}, "Mo-Si": {"shortest_A": 2.39, "within_3.18_A": {"pairs_per_nm2": 18.0, "mean_A": 2.68}}}, "work_of_separation_J_m2": 3.3, "parted_face": "The faces keep the interface's own arrangement or number of atoms, so they aren't both perfect.", "work_of_adhesion_against_a_perfect_face_J_m2": 3.16, "work_of_parting_one_layer_within_the_wire_J_m2": 5.85, "found_by": "learned potentials' searches over translations and the number of the wire's atoms, with the lowest forms relaxed in r²SCAN. The orientation and termination were chosen, and the interface was kept sharp."}, "in_the_perfect_crystal": [{"form": "in place of Mo", "r²SCAN": {"site_without_the_guest": {"neighbours": "14 Mo at a mean 2.91 Å", "Voronoi_volume_A3": 15.6}, "guest_to_neighbours_A": {"Mo": [2.71, 2.71, 2.71, 2.71, 2.71, 2.71, 2.71, 2.71, 3.14, 3.14, 3.14, 3.14, 3.14, 3.14]}, "guest_Voronoi_volume_A3": 15.4, "largest_move_of_the_host_A": 0.02, "guest_Bader_charge_e": 0.75, "guest_Hirshfeld_moment_muB": 0.0}, "PBEsol": {"guest_Hirshfeld_moment_muB": 0.0}, "RPBE": {"guest_Hirshfeld_moment_muB": 0.0}}], "at_the_interface": [{"form": "in place of Mo, 0.8 Å from the plane (the tightest site)", "such_places_per_nm2": 0.95, "r²SCAN": {"site_without_the_guest": {"neighbours": "2 N at a mean 2.15 Å, 2 Si at a mean 2.77 Å and 9 Mo at a mean 2.90 Å", "Voronoi_volume_A3": 13.9}, "guest_to_neighbours_A": {"N": [2.02, 2.04], "Si": [2.57, 2.83], "Mo": [2.62, 2.65, 2.78, 2.84, 2.84, 2.94, 3.0, 3.23]}, "guest_Voronoi_volume_A3": 13.5, "largest_move_of_the_host_A": 0.09, "guest_Bader_charge_e": 1.13, "guest_Hirshfeld_moment_muB": 0.0, "segregation_energy_eV": -0.27}, "PBEsol": {"guest_Hirshfeld_moment_muB": 0.0}, "RPBE": {"guest_Hirshfeld_moment_muB": 0.0}}, {"form": "in place of Mo, 1.1 Å from the plane", "such_places_per_nm2": 0.95, "r²SCAN": {"site_without_the_guest": {"neighbours": "1 N at a mean 2.26 Å, 10 Mo at a mean 2.86 Å and 3 Si at a mean 2.80 Å", "Voronoi_volume_A3": 14.6}, "guest_to_neighbours_A": {"N": [2.17], "Mo": [2.59, 2.64, 2.66, 2.69, 2.81, 2.88, 3.05, 3.08, 3.11, 3.11], "Si": [2.71, 2.73, 2.81]}, "guest_Voronoi_volume_A3": 14.2, "largest_move_of_the_host_A": 0.05, "guest_Bader_charge_e": 0.87, "guest_Hirshfeld_moment_muB": 0.73, "segregation_energy_eV": -0.23}}, {"form": "in place of Mo, 1.0 Å from the plane", "such_places_per_nm2": 0.95, "r²SCAN": {"site_without_the_guest": {"Voronoi_volume_A3": 15.0}, "guest_to_neighbours_A": {"N": [2.22], "Mo": [2.54, 2.61, 2.69, 2.73, 2.8, 2.94, 2.97, 3.01], "Si": [2.62, 2.71]}, "guest_Voronoi_volume_A3": 14.6, "largest_move_of_the_host_A": 0.07, "guest_Bader_charge_e": 0.86, "guest_Hirshfeld_moment_muB": 0.0, "segregation_energy_eV": -0.11}}, {"form": "in place of Mo, 1.1 Å from the plane", "such_places_per_nm2": 0.95, "r²SCAN": {"site_without_the_guest": {"neighbours": "1 Si at a mean 2.39 Å, 1 N at a mean 2.48 Å and 10 Mo at a mean 2.86 Å", "Voronoi_volume_A3": 15.3}, "guest_to_neighbours_A": {"Si": [2.37], "N": [2.39], "Mo": [2.59, 2.63, 2.65, 2.65, 2.75, 2.82, 3.02, 3.04, 3.04, 3.13]}, "guest_Voronoi_volume_A3": 14.8, "largest_move_of_the_host_A": 0.07, "guest_Bader_charge_e": 0.76, "guest_Hirshfeld_moment_muB": 0.0, "segregation_energy_eV": -0.09}}, {"form": "in place of Mo, 1.2 Å from the plane", "such_places_per_nm2": 0.95, "r²SCAN": {"site_without_the_guest": {"neighbours": "1 Si at a mean 2.48 Å, 9 Mo at a mean 2.79 Å and 5 N at a mean 3.40 Å", "Voronoi_volume_A3": 15.3}, "guest_to_neighbours_A": {"Si": [2.47], "Mo": [2.51, 2.55, 2.63, 2.63, 2.66, 2.72, 2.99, 3.01, 3.05], "N": [3.13, 3.35, 3.45, 3.51, 3.63]}, "guest_Voronoi_volume_A3": 14.8, "largest_move_of_the_host_A": 0.08, "guest_Bader_charge_e": 0.67, "guest_Hirshfeld_moment_muB": 0.0, "segregation_energy_eV": -0.05}}, {"form": "in place of Mo, 3.2 Å from the plane", "such_places_per_nm2": 0.95, "r²SCAN": {"site_without_the_guest": {"neighbours": "14 Mo at a mean 2.89 Å", "Voronoi_volume_A3": 15.5}, "guest_to_neighbours_A": {"Mo": [2.65, 2.65, 2.67, 2.68, 2.69, 2.74, 2.78, 2.84, 3.01, 3.08, 3.09, 3.1, 3.12, 3.12]}, "guest_Voronoi_volume_A3": 15.2, "largest_move_of_the_host_A": 0.04, "guest_Bader_charge_e": 0.76, "guest_Hirshfeld_moment_muB": 0.0, "segregation_energy_eV": 0.03}}, {"form": "in place of Mo, 0.9 Å from the plane (the roomiest site)", "such_places_per_nm2": 0.95, "r²SCAN": {"site_without_the_guest": {"neighbours": "9 Mo at a mean 2.86 Å, 1 N at a mean 2.64 Å and 4 Si at a mean 3.57 Å", "Voronoi_volume_A3": 16.9}, "guest_to_neighbours_A": {"Mo": [2.55, 2.65, 2.66, 2.71, 2.73, 2.8, 3.12, 3.12, 3.13], "N": [2.8, 3.47], "Si": [3.16, 3.76, 3.79, 3.89]}, "guest_Voronoi_volume_A3": 16.9, "largest_move_of_the_host_A": 0.07, "guest_Bader_charge_e": 0.74, "guest_Hirshfeld_moment_muB": 0.42, "segregation_energy_eV": 0.11}}], "lowest_form": {"segregation_energy_eV": {"r²SCAN": -0.27, "PBEsol": -0.25, "RPBE": -0.25}, "agreement": "The methods agree on the sign. In r²SCAN, PBEsol and RPBE the interface binds the guest. They span 0.02 eV, or 7% of the largest."}, "cohesion": {"method": "The cell is parted between its two materials by 13 Å of vacuum, with a dipole correction, and relaxed. The change in the work of separation is the guest's energy on the faces less that in its lowest form at the interface (Rice and Wang's measure), so a positive one strengthens it and a negative one embrittles it. This is ideal brittle parting, with no plasticity, and it matters only as far as the guest gathers there. r²SCAN relaxed 4 of the potential's forms on the faces. The two materials stay joined at the cell's second interface.", "lab_check": "This sort missed its lab check, of the sign of a guest's effect on adhesion. With the guest in the lowest form that counted on either face, r²SCAN (in some cases r²SCAN+rVV10) had the right sign in 12 of 13 cases where it lowers a measured adhesion, and in 6 of 11 where it raises one (3 of 11 before we found values on oxides' faces unsound, and stopped counting them). With the guest kept on the wire's face those were 9 of 13 and 9 of 11. Most of the measurements are loose, and a bare face can be far more reactive than a real one.", "doubts": ["Some of these results are doubtful; see the notes after them."], "with_the_guest_on_the_face_of_the_wire": {"form": "in place of Mo, 2.1 Å beneath the outermost plane of the face of Mo", "r²SCAN": {"site_without_the_guest": {"neighbours": "14 Mo at a mean 2.89 Å", "Voronoi_volume_A3": 15.3}, "guest_to_neighbours_A": {"Mo": [2.62, 2.62, 2.71, 2.71, 2.71, 2.72, 2.72, 2.72, 3.05, 3.05, 3.14, 3.14, 3.14, 3.14]}, "guest_Voronoi_volume_A3": 15.0, "largest_move_of_the_host_A": 0.04, "guest_Bader_charge_e": 0.77, "guest_Hirshfeld_moment_muB": 0.0, "change_in_work_function_eV": -0.01, "segregation_energy_eV": -0.05}, "PBEsol": {"guest_Hirshfeld_moment_muB": 0.0}, "RPBE": {"guest_Hirshfeld_moment_muB": 0.0}, "change_in_work_of_separation_eV_per_guest": {"r²SCAN": 0.22, "PBEsol": 0.21, "RPBE": 0.2}}, "with_the_guest_on_the_face_of_the_other_material": {"form": "added, in the outermost plane of the face of Si3N4", "r²SCAN": {"guest_to_neighbours_A": {"N": [1.97, 1.98, 2.17], "Si": [2.44, 2.73]}, "largest_move_of_the_host_A": 0.56, "guest_Bader_charge_e": 1.48, "guest_Hirshfeld_moment_muB": 1.97, "change_in_work_function_eV": -0.59}, "PBEsol": {"guest_Hirshfeld_moment_muB": 1.87}, "RPBE": {"guest_Hirshfeld_moment_muB": 1.93}}, "notes_on_the_results": {"doubts": ["So its faces are metastable, and the value of a guest that disturbs them is unsure by up to about 0.9 eV.", "The bare Si3N4 is rough and soft. "]}}, "structure": {"about": "The lowest form at the interface, relaxed in r²SCAN, in Å, from the guest outwards. The interface is normal to z.", "cell": [[0.0, 7.718, 0.0], [-13.643, 0.0, 0.0], [-1.589, -1.195, 25.086]], "atoms": "V 0.00 0.00 0.00; N -0.16 1.33 1.50; N -0.19 -1.54 1.32; Si 1.54 1.07 1.75; Mo -2.58 0.16 -0.44; Mo 1.12 -2.39 -0.24; Mo -0.72 -1.16 -2.42; Si -1.91 1.24 1.69; Mo -1.62 -2.33 -0.04; Mo -0.70 2.75 -0.15; Mo 2.93 0.11 -0.23; Mo 1.09 1.45 -2.39; Mo -1.60 1.44 -2.41; Mo 1.97 -1.08 -2.43; Mo 2.23 2.74 -0.30; Si -0.66 -1.99 2.99; N 2.04 0.20 3.16; N 2.15 2.74 1.98; N -2.43 0.50 3.17; N -2.46 2.91 1.69; Si 0.83 -3.87 1.66; N -2.42 -2.25 2.89; Mo 0.17 -3.70 -2.37; Mo -3.45 -1.20 -2.49; Mo -3.48 2.79 -0.16; Mo 3.80 -2.38 -0.33; Si 0.96 0.20 4.51; N 4.27 -0.85 1.54; N -0.15 -1.17 4.47; Mo 0.20 0.16 -4.66; Si -3.52 -0.86 3.02; N -0.09 1.63 4.46; N 0.15 -3.53 3.19; Mo 3.86 1.42 -2.42; Si 3.78 -0.04 3.04; Mo -4.32 -2.35 -0.18; N -4.61 -0.92 1.64; Mo -2.55 -3.73 -2.37; Si -1.86 1.41 4.54; Mo -4.36 1.45 -2.51; Mo -5.23 0.16 -0.32; Mo -2.51 0.15 -4.68; Mo 2.93 -3.71 -2.46; Mo 1.11 -2.42 -4.66; Mo -0.70 2.74 -4.64; Mo 4.73 -1.12 -2.48; Mo -1.60 -2.42 -4.65; Mo 2.92 0.15 -4.67; Si 3.38 2.96 3.20; Mo 4.85 2.79 -0.21; N 4.46 1.59 3.03; Mo 5.62 0.09 -0.22; Si 0.63 3.24 4.57; Mo 2.01 2.72 -4.65; Si -3.06 -3.89 3.05; Si 4.93 -2.56 1.77; N -2.59 3.02 4.53; N 2.39 3.04 4.64; N 4.24 -0.86 4.53; N 1.94 0.16 5.97; Si -0.63 -2.04 5.93; N 4.37 -3.32 3.22; Mo -3.41 2.73 -4.66; N -4.45 -0.83 4.53; N -2.37 0.59 6.00; Mo 3.82 -2.43 -4.68; Si -6.35 -0.66 1.77; Mo -6.14 2.59 -0.25; Mo -6.16 -1.13 -2.48; N -2.39 -2.24 5.93; Mo -4.34 -2.43 -4.66; N -4.82 -3.72 3.18; Mo -5.25 -3.74 -2.45; Si -3.43 -0.82 5.96; Si 3.71 0.01 5.95; Mo -0.70 -1.13 -6.89; N 0.13 -3.63 6.01; Mo -5.24 0.15 -4.69; Mo 6.63 -2.40 -0.40; Si -5.83 -3.64 1.76; Mo 1.11 1.45 -6.89; Mo 6.57 1.42 -2.47; Si 6.21 1.82 3.09; Mo 4.74 2.71 -4.68; Mo 5.65 -3.74 -2.45; Si 4.97 -2.45 4.62; Mo -1.60 1.44 -6.89; N 6.66 -2.30 1.85; Mo 2.01 -1.13 -6.91; Mo 5.66 0.14 -4.70; N 6.68 2.73 1.71; N -6.74 0.22 3.21; Si 0.95 0.19 7.41; N -0.11 -1.22 7.39; Si 3.39 3.04 6.05; N -0.09 1.62 7.43; N 4.43 1.62 5.99; Si -3.10 -3.85 5.97; Si -6.20 -0.65 4.61; Mo -3.43 -1.13 -6.91; Si -1.85 1.42 7.44; Mo 0.20 4.01 -6.89; Mo 3.83 1.41 -6.91; Si 0.62 3.23 7.47; N 4.45 -3.27 6.06; Mo -6.17 2.72 -4.69; Mo -4.34 1.42 -6.89; Si -5.86 -3.68 4.60; Mo -2.53 4.00 -6.89; N -2.61 3.01 7.42; Mo 6.57 -2.42 -4.69; N 2.39 3.09 7.48; Mo 4.75 -1.15 -6.90; Mo 2.93 4.00 -6.91; N 4.22 -0.81 7.40; N -4.87 -3.69 6.03; N -6.92 -2.27 4.59; N -4.42 -0.79 7.42; N -6.93 2.64 4.57; Si 6.20 1.81 6.01; N -6.68 0.22 6.04; N 1.95 0.20 8.83; Si -0.62 -2.06 8.84; Mo 0.20 0.19 -9.15; N -2.34 0.56 8.88; Si 4.98 -2.40 7.49; Mo -6.18 -1.14 -6.92; N -2.38 -2.25 8.87; Mo -2.53 0.19 -9.13; Mo 1.11 -2.43 -9.13; Si -3.43 -0.82 8.86; Mo -5.26 4.00 -6.88; Mo -0.70 2.76 -9.13; Mo 2.92 0.14 -9.11; Si 3.72 0.07 8.82; Mo -1.63 -2.41 -9.12; Mo 6.57 1.41 -6.91; N 0.11 -3.66 8.92; Si -6.18 -0.62 7.48; Mo 5.65 4.00 -6.90; Mo 2.01 2.72 -9.20; Si 3.39 3.10 8.90; Mo -3.42 2.72 -9.08; N 4.44 1.68 8.91; Si -3.10 -3.86 8.86; Si -5.86 -3.65 7.49; Mo 3.84 -2.45 -9.16; N -0.04 -1.22 10.26; Mo -4.32 -2.36 -9.09; Si 0.99 0.21 10.31; N -6.90 -2.23 7.51; N 4.46 -3.21 8.94; N -6.92 2.66 7.45; N -0.08 1.60 10.41; Mo -5.23 0.15 -9.20; Mo 4.74 2.66 -9.12; Si -1.83 1.36 10.37; N -4.86 -3.66 8.92; Mo 5.67 0.11 -9.23; Si 0.59 3.22 10.42; N -2.58 2.95 10.26; Si 6.22 1.84 8.90; N 2.36 3.15 10.31; N 4.29 -0.75 10.23; N -6.68 0.23 8.92; N -4.46 -0.79 10.29; Mo -6.14 2.67 -9.06; Mo -0.78 -1.08 -11.21; Mo 6.57 -2.42 -9.12; Mo 2.08 -1.19 -11.27; Mo 1.03 1.40 -11.42; Mo -1.62 1.65 -11.34; Si 4.97 -2.34 10.38; N 2.07 0.27 11.62; Si -0.60 -2.00 11.70; N -2.27 0.42 11.77; Mo -3.50 -1.16 -11.43; Mo 3.69 1.32 -11.41; N -2.33 -2.28 11.63; Mo 0.21 4.11 -11.40; Si -6.22 -0.60 10.41; Si 3.77 0.12 11.62; Si -3.44 -0.91 11.69; Mo -4.25 1.40 -11.44; Mo -2.57 4.08 -11.32; Mo 4.78 -1.13 -11.39; Mo 2.93 4.07 -11.39; Si -5.81 -3.63 10.43; N 0.07 -3.73 11.93; Si 3.33 3.24 11.74; N -6.88 2.71 10.29; Si -3.00 -3.92 11.70; N 4.49 1.78 11.79; N -6.90 -2.23 10.52; Mo -5.25 4.01 -11.07; N 4.33 -3.04 11.83; Mo 5.60 3.80 -11.14; N -4.73 -3.63 11.81; Mo 6.68 1.44 -11.40; N -6.82 0.29 11.78; Mo 7.40 -1.37 -11.51; Si -7.36 1.96 11.78"}, "run_times": ["relaxations with the learned potential PET-MAD, which propose the guest's sites, 3 runs (128 to 202 atoms): 73 to 466 s each on 16 vCPUs (AMD EPYC, Intel Xeon).", "r²SCAN relaxation, 4 runs (128 to 202 atoms): 151 to 598 s each on 8 vCPUs (AMD EPYC, AMD EPYC 9755, Intel Xeon).", "r²SCAN relaxation, 9 runs (128 to 203 atoms): 411 to 1,442 s each on 16 vCPUs (AMD EPYC, AMD EPYC 9755, Intel Xeon, Intel Xeon 6975P-C, Intel Xeon Platinum 8488C).", "r²SCAN relaxation, in which at least one calculation stopped for want of memory: 1,081 s on 16 vCPUs (AMD EPYC).", "r²SCAN relaxation (129 atoms): 684 s on 32 vCPUs (Intel Xeon).", "r²SCAN single point, with a search for lower electronic states, in the DFT code, 2 runs (128 to 202 atoms): 35 to 65 s each on one H200.", "r²SCAN single point, with a search for lower electronic states, in the DFT code, 12 runs (128 to 203 atoms): 27 to 113 s each on one H100.", "PBEsol stresses of the perfect crystal, for its lattice, in the DFT code (1 atoms): 5 s on 16 vCPUs (AMD EPYC).", "PBEsol single point, with a search for lower electronic states, in the DFT code, 7 runs (128 to 203 atoms): 24 to 50 s each on one H100.", "PBEsol single point, with a search for lower electronic states, in the DFT code (128 atoms): 269 s on 16 vCPUs (AMD EPYC).", "RPBE stresses of the perfect crystal, for its lattice, in the DFT code (1 atoms): 4 s on 16 vCPUs (AMD EPYC).", "RPBE single point, with a search for lower electronic states, in the DFT code, 5 runs (128 to 203 atoms): 23 to 47 s each on one H100.", "RPBE single point, with a search for lower electronic states, in the DFT code (128 atoms): 164 s on 16 vCPUs (AMD EPYC).", "RPBE single point, with a search for lower electronic states, in the DFT code, 2 runs (202 atoms): 27 to 33 s each on one H200.", "r²SCAN relaxation (202 atoms): 18 s on one H200.", "r²SCAN relaxation, 5 runs (202 to 203 atoms): 29 to 56 s each on one H100."]}